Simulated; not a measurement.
{"formula": "Cs4(O2)F3", "space_group": "C2/c", "property": "band gap", "method": {"name": "HSE06, without phonons or spin–orbit coupling", "program": "dft", "known_error": "We have no test on such magnets, and in our tests on 44 magnetic insulators of 3d metals HSE06 missed the measured gap by 0.7 eV on average."}, "notes": ["The least direct gap is taken within one spin.", "HSE06's band edges were sought on its k-mesh, at points where the ground state's bands lie at or near their edges, and where its own levels pointed to a narrower gap. So a place that symmetry doesn't fix is usually taken from those bands, and is only rough.", "Coordinates of k are in the reciprocal axes of the conventional cell.", "The remaining notes are on the crystal's structure and ground state.", "r²SCAN+rVV10 can choose the wrong magnetic order, or give one to a crystal that really has none."], "caution": "The crystal's structure or ground state is in some doubt; see the notes after the results.", "structure": {"cell": {"a": 14.077, "b": 8.763, "c": 7.72, "beta": 110.39}, "sites": [["Cs", "8f", -0.0083, 0.259, -0.0095], ["Cs", "8f", 0.2743, 0.4397, 0.6949], ["O", "8f", 0.2004, 0.2458, 0.954], ["F", "4e", 0, 1.0099, 0.25], ["F", "8f", 0.1411, 0.3691, 0.3261]], "relaxed_in": "r²SCAN+rVV10", "starting_structure": "a calculated one from the Alexandria database"}, "values": {"band_gap_eV": 2.62, "gap_type": "indirect, but nearly direct", "valence_top_at": "Γ", "conduction_bottom_at": "zone-boundary point k = (1, 0, 0)", "least_direct_gap_eV": 2.65, "least_direct_gap_at": "near k = (0.67, 0, 0.33)", "sizes_of_the_largest_moments_within_atomic_spheres_μB": {"O": 0.31}}, "ground_state": {"method": "r²SCAN+rVV10", "program": "dft", "energy_above_hull_meV_per_atom": 58, "band_gap_eV": 0.89, "magnetic_order": "ferromagnetic", "kind_of_order_is_decided_in_this_method": false}, "notes_on_the_results": {"notes": ["Both edges belong to the minority spin.", "The remaining notes are on the crystal's structure and ground state.", "The magnetic order is undecided, since the lowest states are too close to rank with confidence.", "The gap depends on the order: in r²SCAN+rVV10 and on the same k-points, another state, with opposed spins and no net moment, has a gap that is 0.08 eV wider."]}, "run_times": {"this_property": ["HSE06 single point with band energies (18 atoms, 3×3×3 k-mesh, bands at 7 k-points, spin-polarised): 91 s on 16 vCPUs (Intel Xeon)."]}}